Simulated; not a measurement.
{"formula": "BaSn", "space_group": "Cmcm", "property": "Seebeck coefficient against doping and temperature", "of": {"carriers": "electrons"}, "method": {"name": "Boltzmann equation at a constant relaxation time, on HSE06's bands with spin–orbit coupling, as our own script fitted them to its levels and r²SCAN's", "program": "The DFT code and BoltzTraP2 26.3.1", "known_error": "In our tests on five undoped semimetals at 300 K, it had the wrong sign in two, and missed the measured coefficients by 8 to 79 μV/K, while it gave another, Fe₂VAl, a false gap of about 1 eV. In later tests with the DFT code on ScAs and WSi₂, whose bands overlap by over 1 eV, it had the right signs, and missed their small coefficients by up to 7 μV/K. Our only test on a doped crystal whose bands overlap by over 0.1 eV in r²SCAN was Cu₃SbSe₄, which is really a semiconductor, and there it missed measured coefficients by up to 370 μV/K."}, "notes": ["BoltzTraP2 interpolated the bands from 795 k-points that symmetry leaves distinct, and misses further points near the edges by about 7 meV.", "Each mass is that of one parabolic band with as many electrons and the same conductivity or Seebeck coefficient. Those are of the electrons alone, and count the undoped crystal's own among them.", "The values without an axis are for grains of all orientations side by side.", "While one sign of carrier conducts, the coefficient depends on how the relaxation time changes with energy, and not on its length. The second set of values has scattering in proportion to the density of states, which in doped crystals missed measurements by more, nearly always falling short, and sometimes had the wrong sign. Among undoped semimetals it had the measured sign in CoSi, NbP, NbAs, TaAs and ScAs, but on r²SCAN's bands not in Fe₂VAl.", "Doping only moves the Fermi level in the static crystal's bands, which is crude at 10²¹ per cm³. Phonon drag and polarons are left out, and whether the crystal can be so doped or so heated isn't calculated."], "caution": "Some of these results are doubtful; see the notes after them.", "structure": {"cell": {"a": 5.374, "b": 12.63, "c": 4.708}, "sites": [["Ba", "4c", 0, 0.1344, 0.25], ["Sn", "4c", 0, 0.4274, 0.25]], "relaxed_in": "r²SCAN", "starting_structure": "a measured one from the Crystallography Open Database"}, "values": {"net_doping_per_cm3": [1e+18, 1e+19, 1e+20, 1e+21], "seebeck_coefficient_microvolt_per_K": {"300 K": [-3, -3, -4, -13], "600 K": [-6, -6, -8, -33], "900 K": [-12, -12, -16, -45]}, "seebeck_coefficient_with_scattering_by_density_of_states_microvolt_per_K": {"300 K": [16, 16, 16, 28], "600 K": [37, 37, 37, 42], "900 K": [43, 43, 45, 51]}, "seebeck_coefficient_by_axis_microvolt_per_K": {"a": {"300 K": [5, 5, 6, 11], "600 K": [15, 15, 14, 11], "900 K": [25, 25, 24, 10]}, "b": {"300 K": [-48, -48, -47, -51], "600 K": [-96, -96, -97, -97], "900 K": [-132, -133, -134, -124]}, "c": {"300 K": [-2, -2, -3, -13], "600 K": [-5, -5, -7, -33], "900 K": [-15, -15, -18, -47]}}, "conductivity_over_relaxation_time_1e18_per_ohm_m_s": {"300 K": [59, 59, 60, 66], "600 K": [60, 60, 61, 70], "900 K": [64, 64, 64, 74]}, "conductivity_over_relaxation_time_by_axis_1e18_per_ohm_m_s": {"a": {"300 K": [61, 61, 60, 51], "600 K": [61, 61, 60, 53], "900 K": [64, 64, 63, 57]}, "b": {"300 K": [14, 14, 15, 36], "600 K": [15, 15, 17, 37], "900 K": [17, 17, 19, 37]}, "c": {"300 K": [100, 100, 100, 110], "600 K": [100, 100, 110, 120], "900 K": [110, 110, 110, 130]}}, "undoped_seebeck_coefficient_microvolt_per_K": {"300 K": -3, "600 K": -6, "900 K": -12}, "undoped_seebeck_coefficient_with_scattering_by_density_of_states_microvolt_per_K": {"300 K": 16, "600 K": 37, "900 K": 43}, "undoped_seebeck_coefficient_by_axis_microvolt_per_K": {"a": {"300 K": 5, "600 K": 15, "900 K": 25}, "b": {"300 K": -48, "600 K": -96, "900 K": -132}, "c": {"300 K": -2, "600 K": -5, "900 K": -15}}, "undoped_conductivity_over_relaxation_time_1e18_per_ohm_m_s": {"300 K": 59, "600 K": 60, "900 K": 64}, "undoped_conductivity_over_relaxation_time_by_axis_1e18_per_ohm_m_s": {"a": {"300 K": 61, "600 K": 61, "900 K": 64}, "b": {"300 K": 14, "600 K": 15, "900 K": 17}, "c": {"300 K": 100, "600 K": 100, "900 K": 110}}, "undoped_carriers_of_each_sign_per_cm3": {"300 K": 2.9e+20, "600 K": 3.3e+20, "900 K": 4e+20}, "fermi_level_above_the_conduction_band_bottom_eV": {"300 K": [0.15, 0.15, 0.17, 0.3], "600 K": [0.14, 0.14, 0.15, 0.28], "900 K": [0.12, 0.12, 0.13, 0.25]}, "conductivity_mass_in_electron_masses": {"300 K": [0.45, 0.45, 0.46, 0.57], "600 K": [0.49, 0.49, 0.5, 0.61], "900 K": [0.56, 0.56, 0.57, 0.66]}, "seebeck_mass_in_electron_masses": {"300 K": [1.1, 1.1, 1.1, 1.5], "600 K": [1.2, 1.2, 1.3, 1.6], "900 K": [1.4, 1.4, 1.5, 1.7]}, "highest_power_factor_over_relaxation_time_1e10_W_per_m_K2_s": {"300 K": 1.2, "600 K": 7.7, "900 K": 15}, "doping_at_that_power_factor_per_cm3": {"300 K": 1e+21, "600 K": 1e+21, "900 K": 1e+21}, "seebeck_coefficient_at_that_power_factor_microvolt_per_K": {"300 K": -13, "600 K": -33, "900 K": -45}, "overlap_of_these_bands_eV": 0.38}, "ground_state": {"method": "r²SCAN", "program": "dft", "energy_above_hull_meV_per_atom": 0, "magnetic_order": "none"}, "notes_on_the_results": {"notes": ["The bands are r²SCAN's, corrected by a fit to HSE06's own levels at 84 k-points. Near the edges the fit misses a point that is left out of it by about 11 meV, on average.", "The bands have an overlap of 0.38 eV, against an overlap of 0.35 eV in r²SCAN with spin–orbit coupling. A narrow gap or an overlap can change much with the method, and these results with it.", "Within 0.3 eV of their bottom, the conduction bands have minima at a point near k = (0, 0, 0.37) (2 valleys), at a point near k = (0.21, 0.99, 0) (2 valleys, 0.03 eV higher) and at the zone-boundary point k = (0, 1, 0) (one valley, 0.21 eV higher). Here k is in the reciprocal axes of the conventional cell. Valleys with a barrier of under 15 meV between them count as one.", "If the real crystal has a gap, even HSE06 may leave it too narrow or closed, since the structure was relaxed without one, which can move the bonds that set it.", "The undoped crystal's own electrons and holes change the coefficient by 10 μV/K or more up to 10²¹ per cm³ at 300 K, up to 10²¹ at 600 K and up to 10²¹ at 900 K, and the second set's often at heavier doping and lower temperature too. Those values hang on the overlap, and on giving electrons and holes the same relaxation time.", "The undoped values hang on the overlap, and the coefficient above all on the assumption that electrons and holes have the same relaxation time. At 300, 600 and 900 K the two sets disagree even in its sign, so the bands alone don't settle it.", "The highest power factor is sought among the dopings of 10¹⁷ to 10²¹ per cm³ that give the coefficient the carriers' own sign, and leave the Fermi level within 0.5 eV of the overlap. At 300, 600 and 900 K it is still rising at one of those limits. At 300, 600 and 900 K its coefficient is under 100 μV/K in size, so the carriers' own conduction of heat would leave a poor thermoelectric."]}, "run_times": {"this_property": ["r²SCAN+SOC single point with band energies, 11 runs (4 atoms, 336 k-points): from 10 s (bands at 50 k-points) to 23 s (bands at 130 k-points) on 16 vCPUs (AMD EPYC), summing to 2.9 min.", "Gaussian-process model of a hybrid's correction to the bands, 4 runs: 1 to 2 s each on 4 vCPUs (AMD EPYC), summing to 7 s.", "HSE06+SOC single point with band energies, 3 runs (4 atoms, 48 k-points, light settings): from 6.3 min (bands at 20 k-points) to 8.0 min (bands at 28 k-points) on 16 vCPUs (AMD EPYC), summing to 21 min.", "BoltzTraP2, band interpolation and Boltzmann transport (4 atoms, 6 bands, 795 irreducible k-points): 21 s on 4 vCPUs (AMD EPYC).", "BoltzTraP2, band interpolation and search for valleys (4 atoms, 6 bands, 795 irreducible k-points): 18 s on 4 vCPUs (AMD EPYC).", "Together these used 6.4 vCPU-hours."]}}